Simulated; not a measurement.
{"formula": "Eu3P3N7", "space_group": "P2/c", "property": "refractive index and optical absorption", "method": {"name": "r²SCAN by independent particles, moved to HSE06's gap, without excitons, local fields, phonons or spin–orbit coupling", "program": "dft", "known_error": "We have no test on magnets, and in our tests on 54 other crystals with direct gaps over 1.2 eV, it missed the refractive index measured below the gap by 3% on average."}, "notes": ["The onsets share the error of HSE06's gap. In our tests on three rock-salt chalcogenides of divalent europium, HSE06's gap was 1 to 1.5 eV narrower than the measured one, and we have no test on its other compounds.", "Coordinates of k are in the reciprocal axes of the conventional cell.", "The remaining notes are on the crystal's structure and ground state.", "r²SCAN can make the volume of a compound of divalent Eu 5% too small.", "r²SCAN puts europium's filled 4f states too high, so the real gap may be much wider than r²SCAN's.", "r²SCAN can choose the wrong magnetic order, or give one to a crystal that really has none."], "caution": "Some of these results are doubtful; see the notes after them.", "values": {"refractive_index_at_long_wavelengths": 2.29, "electronic_permittivity": 5.23, "refractive_index_at_589_nm": 2.53, "refractive_index_at_589_nm_by_polarisation": {"along b": 2.45, "nearly perpendicular to the ab plane": 2.51, "at 7° from a": 2.62}, "birefringence_at_long_wavelengths": 0.079, "birefringence_at_589_nm": 0.172, "abbe_number": null, "onset_of_direct_absorption_at_1_per_μm_eV": 2.41, "onset_above_band_gap_eV": 0.16, "onset_of_direct_absorption_at_10_per_μm_eV": 2.5, "direct_absorption_at_589_nm_per_μm": 0, "efficiency_of_an_ideal_solar_cell_0.5_μm_thick_by_direct_absorption_percent": 13.4}, "structure": {"cell": {"a": 6.849, "b": 7.361, "c": 7.057, "beta": 104.78}, "sites": [["Eu", "2e", 0, 0.0421, 0.25], ["Eu", "4g", 0.234, 0.3981, 0.9477], ["P", "2f", 0.5, 0.1342, 0.25], ["P", "4g", 0.3249, 0.207, 0.5756], ["N", "2f", 0.5, 0.6991, 0.25], ["N", "4g", 0.1071, 0.2831, 0.5715], ["N", "4g", 0.3263, 0.016, 0.098], ["N", "4g", 0.3802, 0.2702, 0.3662]], "relaxed_in": "r²SCAN", "starting_structure": "a guess, made by putting other elements into another crystal's structure, and relaxing or resizing it with learned potentials"}, "ground_state": {"method": "r²SCAN", "program": "dft", "energy_above_hull_meV_per_atom": 0, "magnetic_order": "ferromagnetic"}, "notes_on_the_results": {"notes": ["Every transition is moved up by 1.77 eV, which makes the least direct gap 2.36 eV, as in HSE06. The band gap in HSE06 is 2.25 eV, and without phonons nothing is absorbed between the two.", "The transition across r²SCAN's least direct gap, at the zone-boundary point k = (0.5, 0.5, 0), is weak: its Kane energy 2|p|²/m is 0.03 eV, as a mean over polarisations. That is summed over the 4 transitions within about 0.03 eV of the lowest. No transition at that point up to 3.0 eV higher has a mean Kane energy of 1 eV.", "The polarisations' onsets lie close together: their spread, from where one reaches 1 per μm to where all do, is 0.06 eV.", "Up to 9 eV, the mean ε₂, smoothed by 0.1 eV, has peaks of 3.8 at 2.7 eV and 2.2 at 3.9 eV.", "The mean index rises by 0.5371 from 656 to 486 nm, for an Abbe number of 2.8, which doesn't count, since the crystal absorbs at or near those wavelengths.", "Sunlight (AM1.5G) offers 9.8 mA/cm² above the band gap of 2.25 eV, of which a film 500 nm thick on a mirror, with no reflection at its front, absorbs 7.5 by direct transitions. With only the radiative loss of a perfect absorber with that gap, a film's efficiency would be 13.4%. That is as uncertain as the absorption near the edge.", "The shift exceeds the gap that it corrects, so the strength of the absorption near the edge is uncertain. Where that absorption is strong, the index is uncertain too, even at long wavelengths. In a magnet one shift for all transitions is crude, and those within an ion's own shell, which colour many such crystals, are missing. r²SCAN misplaces the f levels of Eu, so the transitions from or to them are unreliable."]}, "run_times": {"this_property": ["HSE06 single point with band energies (26 atoms, 3×3×3 k-mesh, bands at 12 k-points, spin-polarised): 4.2 min on 16 vCPUs (Intel Xeon).", "r²SCAN single point with independent-particle optics (26 atoms, 128 k-points, 64-point k-mesh for the optics, 270 bands, k·p interpolation between the k-points, spin-polarised): 2.3 min on 16 vCPUs (Intel Xeon).", "r²SCAN single point with independent-particle optics (26 atoms, 128 k-points, 1 k-point for the optics, 106 empty bands, spin-polarised): 1.8 min on 16 vCPUs (Intel Xeon).", "Together these used 2.2 vCPU-hours."]}}